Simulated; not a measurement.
{"formula": "V", "space_group": "Im-3m", "property": "Bader charges", "method": {"name": "r²SCAN, with Bader's analysis of the density", "program": "our DFT code", "known_error": "In our tests on over 100 crystals, our DFT code's and VASP's mean charges of an element differed by 0.01 e in the median, and by about 0.3 e at most, in perchlorates, where our DFT code's match a calculation with all the electrons."}, "notes": ["A Bader charge is not an oxidation state: in a salt it's usually smaller, and in an alloy it also counts how the atoms share the space.", "Our own script averages the atoms' charges, and gives any maximum of the density on a bond between two like atoms of a non-metal or metalloid to those atoms.", "Electrons between the atoms, as in an electride, count as an atom's unless the density has a maximum there."], "values": {"mean_charges_e": {"V": 0.0}, "mean_basin_volumes_Å3": {"V": 13.3}}, "structure": {"cell": {"a": 2.982}, "sites": [["V", "2a", 0, 0, 0]], "relaxed_in": "r²SCAN", "starting_structure": "a calculated one from the Open Quantum Materials Database"}, "ground_state": {"method": "r²SCAN", "program": "our DFT code", "energy_above_hull_meV_per_atom": 0, "magnetic_order": "none"}, "notes_on_the_results": {"notes": ["The remaining notes are on the crystal's structure and ground state.", "The crystal's relaxation began in space group R-3m with 1 atom in the primitive cell, and ended within 0.03 Å of the higher symmetry of space group Im-3m."]}, "run_times": {"this_property": ["Our DFT code, r²SCAN single point with Bader charges (1 atom, 26×26×26 k-mesh): 3 s on 4 vCPUs (AMD EPYC)."]}}